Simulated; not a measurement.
{"formula": "CaMgNp2O8", "space_group": "Cmmm", "property": "band gap", "method": {"name": "HSE06, without phonons or spin–orbit coupling", "program": "dft", "known_error": "We have no test on such magnets, and in our tests on four magnetic dioxides of actinides HSE06 missed the measured gap by 0.3 eV on average."}, "notes": ["Whether the gap is direct is judged in the zone of the magnetic cell, which is twice as large as the crystal's primitive cell and folds its bands.", "Spin–orbit coupling, which is left out, splits a partly filled f shell, and may change this gap markedly.", "The remaining notes are on the crystal's structure and ground state.", "A partly filled 5f shell has several states in r²SCAN, and a calculation can end in one that is up to 0.1 eV per atom above the lowest, with another gap and another ranking of the magnetic orders.", "The ground state's moments on neptunium are the spins alone, without the orbital moments that spin–orbit coupling brings. The real moments on neptunium, and their order, may be quite different, or they may vanish.", "r²SCAN puts the filled 5f levels of neptunium too high and the empty ones too low, so the real gap may be much wider than r²SCAN's, as it was by 1.5 to 2 eV in our tests of three dioxides.", "r²SCAN can choose the wrong magnetic order, or give one to a crystal that really has none."], "structure": {"cell": {"a": 6.636, "b": 6.988, "c": 6.944}, "sites": [["Ca", "2a", 0, 0, 0], ["Mg", "2d", 0, 0, 0.5], ["Np", "4l", 0, 0.5, 0.255], ["O", "4i", 0, 0.3224, 0], ["O", "4j", 0, 0.311, 0.5], ["O", "8o", 0.2108, 0, 0.2675]], "relaxed_in": "r²SCAN", "starting_structure": "a calculated one from the Alexandria database"}, "values": {"band_gap_eV": 3.24, "gap_type": "indirect", "least_direct_gap_eV": 3.3, "band_gap_with_spin_orbit_eV": null}, "ground_state": {"method": "r²SCAN", "program": "dft", "energy_above_hull_meV_per_atom": 26, "band_gap_eV": 1.45, "band_gap_with_spin_orbit_eV": 1.14, "magnetic_order": "antiferromagnetic"}, "notes_on_the_results": {"notes": ["HSE06 with spin–orbit coupling isn't set up here for magnets. The change that the coupling makes in r²SCAN would leave a gap of 2.93 eV, but what it does to this partly filled shell there needn't hold in HSE06."]}, "run_times": {"this_property": ["HSE06 single point with band energies, 2 runs (24 atoms, 30 k-points, bands at 8 k-points, spin-polarised): 7.9 to 9.6 min each on 16 vCPUs (Intel Xeon).", "PBEsol+U single point, 2 runs (24 atoms, 12 k-points, spin-polarised): 23 to 30 s each on 4 vCPUs (Intel Xeon).", "PBEsol+U search for the lowest filling of the orbitals (24 atoms, 12 k-points, spin-polarised, light settings): 25 s on 4 vCPUs (Intel Xeon).", "Together these used 4.7 vCPU-hours."]}}